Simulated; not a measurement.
{"formula": "Hf3O3N2", "space_group": "Cm", "property": "point defect", "of": {"defect": "Cl on O's site", "site": ["O", "2a", 0.9054, 0, 0.8198]}, "method": {"name": "HSE06 supercell at one k-point, with the atoms held where r²SCAN left them after a search in PBEsol, and corrected for its size", "program": "VASP 6.6.1, with our DFT code for the band gap and the permittivities, and pydefect 0.10.1 for the correction"}, "notes": ["Only the nearest neighbours are listed, so longer bonds may be left out.", "The remaining notes are on the crystal's structure and ground state.", "The gap in r²SCAN is typically 20 to 30% too narrow, by our tests."], "caution": "Some of these results are doubtful; see the notes after them.", "values": {"host_band_gap_eV": 4.55, "stable_charges": [1, 0, -1], "transition_levels": [{"charges": "+1/0", "above_valence_band_eV": 3.47, "below_conduction_band_eV": 1.07}, {"charges": "0/-1", "above_valence_band_eV": 3.73, "below_conduction_band_eV": 0.81}]}, "structure": {"cell": {"a": 10.568, "b": 3.988, "c": 10.609, "beta": 90.64}, "sites": [["Hf", "2a", 0, 0, 0], ["Hf", "2a", 0.0063, 0, 0.3844], ["Hf", "2a", 0.055, 0, 0.6908], ["Hf", "2a", 0.6798, 0, 0.1912], ["Hf", "2a", 0.7188, 0, 0.4992], ["Hf", "2a", 0.7263, 0, 0.8844], ["O", "2a", 0.1095, 0, 0.1823], ["O", "2a", 0.5532, 0, 0.0202], ["O", "2a", 0.6149, 0, 0.6883], ["O", "2a", 0.8179, 0, 0.3276], ["O", "2a", 0.9054, 0, 0.8198], ["O", "2a", 0.9073, 0, 0.5551], ["N", "2a", 0.1588, 0, 0.8652], ["N", "2a", 0.1623, 0, 0.5205], ["N", "2a", 0.5637, 0, 0.3606], ["N", "2a", 0.8168, 0, 0.0552]], "relaxed_in": "r²SCAN", "starting_structure": "a calculated one from the Alexandria database"}, "ground_state": {"method": "r²SCAN", "program": "our DFT code", "energy_above_hull_meV_per_atom": 58, "magnetic_order": "none"}, "notes_on_the_results": {"notes": ["Charges from +1 to −1 were calculated, in a supercell of 80 atoms whose images lie 10.6 Å apart. There, at one mean-value k-point, away from Γ, VASP relaxed 14 defect structures with PBEsol, and then, with r²SCAN, the best at each charge that the defect held. A relaxation stops, often at its first step in the second functional, once it is predicted to gain under 4 meV more in the first or 8 meV in the second, and that gain is counted. One that runs out of steps may have up to 50 meV left. The size correction (after Kumagai and Oba) uses a static permittivity of 13 to 22 by axis. Of three sites it is on the one that is lowest at a charge of +1, by 0.85 and 1.16 eV in PBEsol. Its other charges were started only there, and on another site its levels may differ. Of the six sites that O has, only three were calculated.", "VASP then ran HSE06 on three of the defect's structures and on the perfect cell, with the atoms held. Those are the states that were stable in r²SCAN or might become so, and the hybrid hasn't tested any other charge. The valence-band top is the perfect cell's highest level, moved by r²SCAN's step from its k-point to the true top, and the gap of 4.5 eV is HSE06's by our DFT code. These values leave out spin–orbit coupling, which narrows the ground state's gap by 0.02 eV.", "As the Fermi level rises through the gap, the defect's charge goes from +1 to 0, then −1. (+1/0) lies 3.47 eV above the valence-band top and 1.07 eV below the conduction-band bottom. (0/−1) lies 3.73 eV above the valence-band top and 0.81 eV below the conduction-band bottom.", "Counting from the valence-band top, the study from r²SCAN's energies, in the same gap, has (+1/0) at 3.34 eV; (0/−1) at 3.63 eV.", "At a charge of +1, it has 3 Hf at 2.48 to 2.77 Å, 2 O at 2.86 to 2.94 Å and 3 N at 2.88 to 3.01 Å, where O had 3 Hf at 2.02 to 2.15 Å, 2 N at 2.68 to 2.72 Å and 1 O at 2.81 Å, and lies 1.1 Å off the site. At a charge of 0, with one unpaired electron and 74% of the atoms' spin on three Hf, it has 3 Hf at 2.53 to 2.90 Å, 1 N at 2.80 Å and 4 O at 2.83 to 3.09 Å, where O had 3 Hf at 2.02 to 2.15 Å and 1 O at 2.81 Å, and lies 1.4 Å off the site. At a charge of −1, it has 3 Hf at 2.52 to 3.03 Å, 1 N at 2.76 Å and 3 O at 2.78 to 2.92 Å, where O had 3 Hf at 2.02 to 2.15 Å and 1 O at 2.81 Å, and lies 1.6 Å off the site.", "HSE06 often makes so wide a gap too narrow, by a few tenths of an eV or, in the widest, by over 2 eV, so levels may lie further from one edge or both than is given, and one just inside the true gap may be missed.", "The remaining notes are on the crystal's structure and ground state.", "The crystal lies 58 meV per atom above another structure of this formula, one from our own calculations in space group Cmc2_1."], "on_the_method": {"known_error": "Twenty donors' levels were 0.13 eV from measured ones on average, but the eight deeper than 0.1 eV were 0.3 off and the worst 1.2."}}, "run_times": {"this_property": ["Our DFT code, r²SCAN single point (16 atoms, 48 k-points): 26 s on 4 vCPUs (Intel Xeon).", "Our DFT code, HSE06 single point with band energies (16 atoms, 24 k-points, bands at 5 k-points): 3.0 min on 16 vCPUs (Intel Xeon).", "Our DFT code, r²SCAN single point with band energies (16 atoms, 96 k-points, bands at 4 k-points): 47 s on 4 vCPUs (Intel Xeon).", "Our DFT code, r²SCAN DFPT Γ-point phonons, permittivity and Born charges with their ground state (16 atoms, 48 k-points, further k-points of its own for the field's response): 94 s on 16 vCPUs (Intel Xeon).", "pydefect, finite-size charge corrections, 15 runs: 2 to 3 s each on 4 vCPUs, summing to 40 s.", "Its runs, timed or not, include those on the perfect crystal, and the semilocal search for the defect's structures."]}}